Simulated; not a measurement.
{"formula": "CeSiBO5", "space_group": "P3_1", "property": "a calculation that gave no result", "of": {"calculation": "the phonons' Boltzmann equation", "settings": {"functional": "r2SCAN+U", "temperature": 300, "grain": 100}}, "method": {"name": "the phonons' Boltzmann equation, for the crystal as relaxed in r²SCAN+U (U = 1 eV on Ce)", "program": "dft"}, "notes": ["The remaining notes are on the crystal's structure and ground state.", "In our tests on UO₂, CeO₂ and CeF₃, the gap in r²SCAN+U was about 1 to 3 eV too narrow (against the measured gaps in Chen and Kaltsoyannis, J. Phys. Chem. C 126, 11426, 2022; Lukens et al., Chemical Science, 2023; and Itoh et al., Journal of Luminescence, 2009).", "r²SCAN+U can choose the wrong magnetic order, or give one to a crystal that really has none."], "caution": "The crystal's structure or ground state is in some doubt; see the notes after the results.", "structure": {"cell": {"a": 6.858, "c": 6.698}, "sites": [["Ce", "3a", 0.0006, 0.412, 0], ["Si", "3a", 0.0018, 0.4168, 0.4989], ["B", "3a", -0.0141, 0.8852, 0.0264], ["O", "3a", -0.0057, 0.0535, 0.8912], ["O", "3a", 0.14, 0.3315, 0.3524], ["O", "3a", 0.1484, 0.6035, 0.6631], ["O", "3a", 0.3486, 0.1538, 0.3084], ["O", "3a", 0.5275, 0.3913, 0.6718]], "relaxed_in": "r²SCAN+U (U = 1 eV on Ce)", "starting_structure": "a measured one from the Crystallography Open Database"}, "ground_state": {"method": "r²SCAN+U", "program": "dft", "energy_above_hull_meV_per_atom": 0, "magnetic_order": "ferromagnetic", "kind_of_order_is_decided_in_this_method": false}, "notes_on_the_results": {"notes": ["The conductivity isn't settled, since in 6 of the 46 pairs of displaced supercells the electrons settled with other magnetic moments than the crystal's at rest.", "The remaining notes are on the crystal's structure and ground state.", "The magnetic order is undecided, since the lowest states are too close to rank with confidence."]}, "run_times": {"this_calculation": ["Drawing of randomly displaced supercells: 4 s on 4 vCPUs (AMD EPYC).", "r²SCAN+U single point, with its SCF unconverged, 17 runs (spin-polarised): from 11 min (96 atoms, 6 k-points) to 69 min (120 atoms, 16 k-points) on 16 vCPUs, summing to 7.0 h.", "r²SCAN+U single point, 13 runs (120 atoms, spin-polarised): from 26 min to 3.6 h (both of those: 6 k-points) on 32 vCPUs, summing to 13 h.", "r²SCAN+U single point, 83 runs (spin-polarised): from 3.7 min (72 atoms, 2×2×2 k-mesh) to 1.7 h (120 atoms, 6 k-points) on 16 vCPUs, summing to 22 h.", "Together these used 888 vCPU-hours."]}}